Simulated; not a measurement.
{"series": "Ni(NO)* → Ni* + NO*, on the clean faces of conductors", "what_changes": "the face", "about": "These values are gathered from the members' own records, and the series may have further members that aren't given here. A pair of members is compared in the methods that have both. The methods disagree on it if two put it in opposite orders, each by more than any stated margin, and it's otherwise too close to tell if one is within that margin. Signs are counted likewise. A percentage is null where the mean size is within the margin. Agreement between methods doesn't show that they're right.", "quantities": [{"quantity": "the reaction's energy, in eV", "methods_and_checks": ["Plane-wave PAW DFT. rev-vdW-DF2 made the structures and vibrations, from starts that learned potentials proposed, and r²SCAN+rVV10, optB88-vdW and RPBE are single points on those structures. optB88-vdW is close kin to rev-vdW-DF2, so their agreement shows little, and RPBE has no dispersion, so it binds large fragments too weakly. A star marks what is adsorbed. Each fragment is alone in its cell on a clean face, where a film that grows is crowded and rough. Energies are electronic, with no zero-point energy unless they say so. Against 9 binding energies of H, O and small molecules on Ru, Rh and Ir, derived from measurements, the mean absolute error was 0.33 eV (29% of the mean size) in rev-vdW-DF2, 0.49 (43%) in r²SCAN+rVV10, 0.33 (29%) in optB88-vdW and 0.29 (25%) in RPBE. In rev-vdW-DF2, all of them were too strong. RPBE's error is mostly that of NH₃ and two alkanes, which it binds too weakly or not at all. In rev-vdW-DF2, 7 differences between them of over 0.2 eV (0.61 on average) were 25% off, and 100% had the right sign. So rev-vdW-DF2 missed our pass mark (0.2 eV and 25%, with differences under 50% off and 85% right in sign). Trends between faces are barely tested. No measured case had a halogen, a precursor or a large ligand, or was on Mo or a compound. In all 26 whole reactions that were checked against tabulated enthalpies (of metal halides, carbonyls and RuO₄), all four methods put the way from the gaseous precursor to the film too far uphill, by a mean 1.6 to 1.9 eV a molecule (47% to 57% of the mean size). Their spread doesn't show this error, and how it's shared among the steps is unknown."], "members": [{"member": "Ni(111)", "note": "Ni(NO)* has a ligand that touches its Ni only by another atom than the usual N, which is 2.47 Å away.", "rev-vdW-DF2": -0.01, "r²SCAN+rVV10": 0.16, "optB88-vdW": -0.02, "RPBE": -0.19}, {"member": "NiAl(100)", "rev-vdW-DF2": -1.28, "r²SCAN+rVV10": -1.27, "optB88-vdW": -1.5, "RPBE": -0.89}, {"member": "NiAl(110)", "rev-vdW-DF2": 0.27, "r²SCAN+rVV10": 0.2, "optB88-vdW": 0.17, "RPBE": 0.96}, {"member": "NiSi(010)", "rev-vdW-DF2": -0.51, "r²SCAN+rVV10": -0.55, "optB88-vdW": -0.53, "RPBE": -0.42}, {"member": "NiSi(111)", "rev-vdW-DF2": -0.72, "r²SCAN+rVV10": -0.89, "optB88-vdW": -0.8, "RPBE": -0.19}, {"member": "NiSi₂(111)", "note": "NO* moves an atom of the slab by 0.84 Å, so it doesn't simply lie on the face as that was cut.", "rev-vdW-DF2": -0.19, "r²SCAN+rVV10": -0.07, "optB88-vdW": -0.36, "RPBE": 0.15}, {"member": "Ni₂Al₃(10-11)", "note": "Ni(NO)* has a ligand that touches its Ni only by another atom than the usual N, which is 3.09 Å away.", "rev-vdW-DF2": -1.05, "r²SCAN+rVV10": -1.08, "optB88-vdW": -1.13, "RPBE": -0.99}, {"member": "δ-Ni₂Si(100)", "rev-vdW-DF2": 0.09, "r²SCAN+rVV10": 0.12, "optB88-vdW": 0.09, "RPBE": 0.08}], "agreement": {"margin": 0.05, "all methods but RPBE": {"on_each_member's_sign": {"agree": 7, "disagree": 0, "too_close_to_tell": 1}, "on_each_pair's_order": {"agree": 26, "disagree": 0, "too_close_to_tell": 2}}, "all methods": {"on_each_member's_sign": {"agree": 6, "disagree": 2}, "on_each_pair's_order": {"agree": 21, "disagree": 4, "too_close_to_tell": 3}}, "r²SCAN+rVV10 against rev-vdW-DF2": {"on_each_member's_sign": {"agree": 7, "disagree": 0, "too_close_to_tell": 1}, "on_each_pair's_order": {"agree": 26, "disagree": 0, "too_close_to_tell": 2}, "mean_difference": 0.0025, "mean_absolute_difference_as_percent_of_the_mean_size": 15.5, "mean_absolute_difference_in_changes_between_members_as_percent_of_their_mean_size": 18.8}, "optB88-vdW against rev-vdW-DF2": {"on_each_member's_sign": {"agree": 7, "disagree": 0, "too_close_to_tell": 1}, "on_each_pair's_order": {"agree": 28, "disagree": 0}, "mean_difference": -0.085, "mean_absolute_difference_as_percent_of_the_mean_size": 16.5, "mean_absolute_difference_in_changes_between_members_as_percent_of_their_mean_size": 13.6}, "RPBE against rev-vdW-DF2": {"on_each_member's_sign": {"agree": 6, "disagree": 1, "too_close_to_tell": 1}, "on_each_pair's_order": {"agree": 23, "disagree": 4, "too_close_to_tell": 1}, "mean_difference": 0.239, "mean_absolute_difference_as_percent_of_the_mean_size": 55.6, "mean_absolute_difference_in_changes_between_members_as_percent_of_their_mean_size": 52.8}}}, {"quantity": "the barrier, as the rise from the reactants to the highest of them, the top and the products, in eV", "methods_and_checks": ["Plane-wave PAW DFT. rev-vdW-DF2 made the structures and vibrations, from starts that learned potentials proposed, and r²SCAN+rVV10, optB88-vdW and RPBE are single points on those structures. optB88-vdW is close kin to rev-vdW-DF2, so their agreement shows little, and RPBE has no dispersion, so it binds large fragments too weakly. A star marks what is adsorbed. Each fragment is alone in its cell on a clean face, where a film that grows is crowded and rough. Energies are electronic, with no zero-point energy unless they say so. Against 15 barriers of small molecules on Ru, Rh, Ir and NiAl, derived from measurements (three are those of functionals that match molecular beams, one of them RPBE), the mean absolute error was 0.41 eV (46% of the mean size) in rev-vdW-DF2, 0.50 (55%) in r²SCAN+rVV10, 0.35 (39%) in optB88-vdW and 0.16 (18%) in RPBE. On average rev-vdW-DF2 put the 7 from the gas 0.56 eV (77%) too low, the 5 splittings on the surface 0.29 eV (31%) too low and the 3 recombinations 0.28 eV (22%) too high. In rev-vdW-DF2, 29 differences between them of over 0.2 eV (0.87 on average) were 58% off, and 86% had the right sign. So rev-vdW-DF2 missed our pass mark (0.2 eV and 25%, with differences under 50% off and 85% right in sign). RPBE met it. Trends between faces are barely tested. No measured case had a halogen, a precursor or a large ligand, or was on Mo or a silicide. In all 26 whole reactions that were checked against tabulated enthalpies (of metal halides, carbonyls and RuO₄), all four methods put the way from the gaseous precursor to the film too far uphill, by a mean 1.6 to 1.9 eV a molecule (47% to 57% of the mean size). Their spread doesn't show this error, and how it's shared among the steps is unknown."], "members": [{"member": "Ni(111)", "note": "Ni(NO)* has a ligand that touches its Ni only by another atom than the usual N, which is 2.47 Å away.", "rev-vdW-DF2": 0.19, "r²SCAN+rVV10": 0.24, "optB88-vdW": 0.18, "RPBE": 0.09}, {"member": "NiAl(100)", "rev-vdW-DF2": 0.92, "r²SCAN+rVV10": 1.11, "optB88-vdW": 0.83, "RPBE": 1.05}, {"member": "NiAl(110)", "rev-vdW-DF2": 0.73, "r²SCAN+rVV10": 0.73, "optB88-vdW": 0.68, "RPBE": 1.15}, {"member": "NiSi(010)", "rev-vdW-DF2": 0.49, "r²SCAN+rVV10": 0.58, "optB88-vdW": 0.45, "RPBE": 0.41}, {"member": "NiSi(111)", "note": "The top moves an atom of the slab by 0.87 Å, so it doesn't simply lie on the face as that was cut.", "rev-vdW-DF2": 0.59, "r²SCAN+rVV10": 0.4, "optB88-vdW": 0.58, "RPBE": 1.01}, {"member": "NiSi₂(111)", "note": "NO* moves an atom of the slab by 0.84 Å, so it doesn't simply lie on the face as that was cut. The minimum just after the top lies 0.38 eV below the products apart, so the way back from there is that much higher.", "rev-vdW-DF2": 0.53, "r²SCAN+rVV10": 0.66, "optB88-vdW": 0.39, "RPBE": 0.79}, {"member": "Ni₂Al₃(10-11)", "note": "Ni(NO)* has a ligand that touches its Ni only by another atom than the usual N, which is 3.09 Å away.", "rev-vdW-DF2": 0.25, "r²SCAN+rVV10": 0.3, "optB88-vdW": 0.22, "RPBE": 0.3}, {"member": "δ-Ni₂Si(100)", "rev-vdW-DF2": 0.39, "r²SCAN+rVV10": 0.4, "optB88-vdW": 0.37, "RPBE": 0.5}], "agreement": {"margin": 0.05, "all methods but RPBE": {"on_each_member's_sign": {"agree": 8, "disagree": 0}, "on_each_pair's_order": {"agree": 22, "disagree": 3, "too_close_to_tell": 3}}, "all methods": {"on_each_member's_sign": {"agree": 8, "disagree": 0}, "on_each_pair's_order": {"agree": 19, "disagree": 5, "too_close_to_tell": 4}}, "r²SCAN+rVV10 against rev-vdW-DF2": {"on_each_member's_sign": {"agree": 8, "disagree": 0}, "on_each_pair's_order": {"agree": 24, "disagree": 2, "too_close_to_tell": 2}, "mean_difference": 0.0413, "mean_absolute_difference_as_percent_of_the_mean_size": 17.4, "mean_absolute_difference_in_changes_between_members_as_percent_of_their_mean_size": 43.6}, "optB88-vdW against rev-vdW-DF2": {"on_each_member's_sign": {"agree": 8, "disagree": 0}, "on_each_pair's_order": {"agree": 25, "disagree": 0, "too_close_to_tell": 3}, "mean_difference": -0.0488, "mean_absolute_difference_as_percent_of_the_mean_size": 9.5, "mean_absolute_difference_in_changes_between_members_as_percent_of_their_mean_size": 17.3}, "RPBE against rev-vdW-DF2": {"on_each_member's_sign": {"agree": 8, "disagree": 0}, "on_each_pair's_order": {"agree": 24, "disagree": 2, "too_close_to_tell": 2}, "mean_difference": 0.151, "mean_absolute_difference_as_percent_of_the_mean_size": 38.4, "mean_absolute_difference_in_changes_between_members_as_percent_of_their_mean_size": 83.3}}}]}